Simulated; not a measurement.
{"formula": "LaAlO3", "space_group": "Pm-3m", "property": "large polarons", "method": {"name": "r²SCAN, by Fröhlich's model and Feynman's solution of it, from the band masses, the Born charges and the vibrations at Γ", "program": "dft", "known_error": "In our tests on six simple semiconductors and halides, the electrons' coupling lay within 20% of the value that follows from measurements in five (listed by Devreese, arXiv:cond-mat/0004497) and was half of it in CuCl (whose measured phonon we took from memory), and holes, edges of d or f bands and compounds of Pb, Bi or Po weren't tested."}, "notes": ["Masses are in electron masses, at the polar phonons' energy from each band edge, and α is the Fröhlich coupling. The model leaves out short-range forces, which can trap a carrier whatever its α.", "The remaining notes are on the crystal's structure and ground state.", "A measured crystal that otherwise matches it is reported with a distortion to a lower symmetry, which the calculated one lacks.", "The gap in r²SCAN is typically 20 to 30% too narrow, by our tests."], "structure": {"cell": {"a": 3.787}, "sites": [["La", "1a", 0, 0, 0], ["Al", "1b", 0.5, 0.5, 0.5], ["O", "3c", 0, 0.5, 0.5]], "relaxed_in": "r²SCAN", "starting_structure": "a calculated one from the Materials Project"}, "values": {"electron_frohlich_coupling": 2.12, "electron_polaron_binding_meV": 148, "electron_polaron_mass_m_e": 0.86, "hole_frohlich_coupling": 3.44, "hole_polaron_binding_meV": 244, "hole_polaron_mass_m_e": 3.4, "mean_longitudinal_polar_phonon_meV": 68}, "ground_state": {"method": "r²SCAN", "program": "dft", "energy_above_hull_meV_per_atom": 0, "magnetic_order": "none"}, "notes_on_the_results": {"notes": ["ε∞ is 4.45 and ε₀ is 32.0, and 1/ε∞ − 1/ε₀, as a mean over directions, is 0.194. The longitudinal polar modes that screen most lie between 34 and 92 meV.", "Electrons, at Γ: the conductivity mass is 0.57, and α uses ⟨√m⟩² = 0.57, over 2 bands. Summed over the polar modes, α is 2.12, and with a mean phonon of 68 meV the length √(ħ/2mω) is 9.9 Å. The polaron is bound by 148 meV, and its mass is 0.86. The bands' mixing, which is left out, would make the polaron heavier.", "Holes, at R: the conductivity mass is 1.5, and α uses ⟨√m⟩² = 1.5, over 3 bands. Summed over the polar modes, α is 3.44, and with a mean phonon of 68 meV the length √(ħ/2mω) is 6.1 Å. The polaron is bound by 244 meV, and its mass is 3.4. The bands' mixing, which is left out, would make the polaron heavier. By direction and band, the masses run from about 0.63 to 18 or more, so one mass stands for them only roughly. Another valley, 0.12 eV further from the gap, is left out."]}, "run_times": {"this_property": ["r²SCAN DFPT Γ-point phonons, permittivity and Born charges with their ground state (5 atoms, 256 k-points): 46 s on 4 vCPUs (Intel Xeon).", "r²SCAN single point with band energies, 4 runs (5 atoms, 256 k-points): from 1 s (bands at 49 k-points) to 3 s (bands at 3 k-points) on 4 vCPUs, summing to 7 s.", "Together these used 3.5 vCPU-minutes."]}}